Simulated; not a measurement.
{"material": "amorphous Zn₀.₉Al₀.₁O₀.₇₆N₀.₁₉ on Si", "family": "amorphous insulators on silicon, germanium and other cubic channels", "design": {"channel": "Si", "host": "Zn", "guest": "Al", "share": 0.1, "nitrogen": 0.2}, "what": "one periodic stack of amorphous Zn₀.₉Al₀.₁O₀.₇₆N₀.₁₉ and Si(001), with two interfaces", "formula": "Al8Zn72N18O73Si88", "method": "A stack is periodic, with two abrupt interfaces on Si(001), and has no native oxide, interlayer, hydrogen or fixed charge. The insulator has just enough extra anions to take the electrons of the faces' cut bonds. The insulator was melted and quenched between the faces by the learned potential PET-MAD, with every mass set to 25 u, under restraints that keep the channel whole, its back bonds free of anions, the anions apart and the film unpolarised. Then r²SCAN relaxed it for up to about eight steps at one k-point, with the channel's inner planes held, and lined up the two sides by the potentials at their atoms. The insulator's edges are medians over 6 cells of the glass alone, which PET-MAD quenched and r²SCAN relaxed. They are from PBE0 with 1/ε∞ of exact exchange, in one snapshot of PET-MAD's zero-point and 300 K vibrations. The channel's edges are HSE06's at r²SCAN's lattice, with the valence edge raised as spin–orbit coupling raises r²SCAN's. The code is our DFT code, but for the channel's lattice and spin–orbit shift and the glass's ε∞, which are VASP's.", "check_against_measurements": {"summary": "This method failed its check, against internal photoemission from one group on 12 channels and photoemission from seven groups on silicon. Between channels, a change in the insulator's conduction edge over the channel's valence edge was 0.68 eV off (root mean square), where 0.5 was allowed and predicting no change gives 0.70. A change of insulator was 0.69 eV off for electrons, against 0.64, and 0.87 for holes, against 0.92. Without silica, both were about twice as far off as predicting no change. Against internal photoemission, the conduction edges of insulators other than silica lay 0.5 eV too low on silicon, on average, and 0.5 eV too high on germanium. Barriers for holes were 0.7 eV too high on average, and Al₂O₃'s and HfO₂'s on silicon 0.9 to 2.3 eV too high. Nine of the alloy channels weren't compared, SiGe among them. The channel's gap, which the barrier for electrons subtracts, is unchecked, as are the density, the permittivity and the bonds.", "properties": {}}, "caveats": ["The potential feels no long-range field, and it sets where the ions near the interface end up, and so the interface's dipole. Melting eight pairs again in r²SCAN moved their mean barriers by up to 0.7 eV, and the standard errors leave that out.", "A stack has a gap if r²SCAN gives it over 0.3 eV at its one k-point. The others are averaged in, and the mean is unsound if they are the majority.", "By our own rule, a cell is partly crystallised if its cations' strongest Bragg peak is over half a perfect crystal's. Glassy ones have 0.15 to 0.4 of it, and some lie between.", "The hybrid's gaps of these glasses can miss those of real films by about 2 eV either way. Silica's is 9.9 eV against a measured 8.9 (Afanas'ev and Stesmans, 2000)."], "this_stack": {"electron_barrier_ev": -0.637, "hole_barrier_ev": 1.974, "r2scan_gap_at_one_k_point_ev": 0.558}, "mean_of_all_stacks": {"electron_barrier_ev": null, "hole_barrier_ev": null, "percent_with_a_gap": 30.0}, "partly_crystallised": false, "strongest_bragg_peak_of_the_cations": 0.168, "mean_atom_of_the_channel_faces": {"bonds_to_insulator_anions": 2.062, "bonds_to_insulator_cations": 0.0, "bonds_along_the_face": 0.0, "share_with_under_four_bonds": 0.0}, "largest_force_left_ev_angstrom": 0.706, "quench_ps": 15.3, "structure_from_learned_potential": {"lattice_angstrom": [[10.88, 0.0, 0.0], [0.0, 10.88, 0.0], [0.0, 0.0, 34.9]], "sites_fractional": [["Si", 0.972, 0.977, 0.3922], ["Si", 0.2708, 0.2731, 0.3873], ["Si", 0.9865, 0.4766, 0.3881], ["Si", 0.2906, 0.7674, 0.3929], ["Si", 0.5029, 0.9724, 0.3857], ["Si", 0.7753, 0.2694, 0.3853], ["Si", 0.4869, 0.478, 0.3929], ["Si", 0.766, 0.7655, 0.387], ["Si", 0.1282, 0.3746, 0.3485], ["Si", 0.382, 0.1224, 0.3527], ["Si", 0.131, 0.8733, 0.3564], ["Si", 0.3847, 0.624, 0.3521], ["Si", 0.6266, 0.3769, 0.351], ["Si", 0.8803, 0.1213, 0.3498], ["Si", 0.6315, 0.8673, 0.3452], ["Si", 0.8803, 0.6238, 0.3507], ["Si", 0.0023, 0.2488, 0.311], ["Si", 0.2499, 0.0003, 0.3141], ["Si", 0.0064, 0.752, 0.3134], ["Si", 0.2531, 0.5047, 0.3121], ["Si", 0.5013, 0.2497, 0.3124], ["Si", 0.7521, 0.0026, 0.3103], ["Si", 0.4997, 0.7459, 0.3101], ["Si", 0.751, 0.5025, 0.312], ["Si", 0.125, 0.125, 0.2728], ["Si", 0.375, 0.375, 0.2728], ["Si", 0.125, 0.625, 0.2728], ["Si", 0.375, 0.875, 0.2728], ["Si", 0.625, 0.125, 0.2728], ["Si", 0.875, 0.375, 0.2728], ["Si", 0.625, 0.625, 0.2728], ["Si", 0.875, 0.875, 0.2728], ["Si", 0.0, 0.0, 0.2338], ["Si", 0.25, 0.25, 0.2338], ["Si", 0.0, 0.5, 0.2338], ["Si", 0.25, 0.75, 0.2338], ["Si", 0.5, 0.0, 0.2338], ["Si", 0.75, 0.25, 0.2338], ["Si", 0.5, 0.5, 0.2338], ["Si", 0.75, 0.75, 0.2338], ["Si", 0.125, 0.375, 0.1948], ["Si", 0.375, 0.125, 0.1948], ["Si", 0.125, 0.875, 0.1948], ["Si", 0.375, 0.625, 0.1948], ["Si", 0.625, 0.375, 0.1948], ["Si", 0.875, 0.125, 0.1948], ["Si", 0.625, 0.875, 0.1948], ["Si", 0.875, 0.625, 0.1948], ["Si", 0.0, 0.25, 0.1559], ["Si", 0.25, 0.0, 0.1559], ["Si", 0.0, 0.75, 0.1559], ["Si", 0.25, 0.5, 0.1559], ["Si", 0.5, 0.25, 0.1559], ["Si", 0.75, 0.0, 0.1559], ["Si", 0.5, 0.75, 0.1559], ["Si", 0.75, 0.5, 0.1559], ["Si", 0.125, 0.125, 0.1169], ["Si", 0.375, 0.375, 0.1169], ["Si", 0.125, 0.625, 0.1169], ["Si", 0.375, 0.875, 0.1169], ["Si", 0.625, 0.125, 0.1169], ["Si", 0.875, 0.375, 0.1169], ["Si", 0.625, 0.625, 0.1169], ["Si", 0.875, 0.875, 0.1169], ["Si", 0.9983, 0.9985, 0.0774], ["Si", 0.2463, 0.254, 0.0767], ["Si", 0.9974, 0.4978, 0.0785], ["Si", 0.2496, 0.7534, 0.0747], ["Si", 0.4942, 0.0035, 0.0785], ["Si", 0.7499, 0.2511, 0.077], ["Si", 0.4939, 0.5031, 0.0754], ["Si", 0.7502, 0.7498, 0.0787], ["Si", 0.1173, 0.3779, 0.0372], ["Si", 0.3765, 0.1313, 0.0396], ["Si", 0.1194, 0.8802, 0.0356], ["Si", 0.3651, 0.6242, 0.0325], ["Si", 0.6221, 0.3739, 0.0379], ["Si", 0.8719, 0.1195, 0.0381], ["Si", 0.6186, 0.8737, 0.042], ["Si", 0.8656, 0.6147, 0.0405], ["Si", 0.0125, 0.2296, 0.9998], ["Si", 0.1738, 0.0024, 0.9806], ["Si", 0.0066, 0.7238, 0.0046], ["Si", 0.2108, 0.5165, 0.9933], ["Si", 0.5199, 0.2274, 0.0004], ["Si", 0.7181, 0.0122, 0.0024], ["Si", 0.5208, 0.7397, 0.9998], ["Si", 0.721, 0.5196, 0.9975], ["O", 0.1103, 0.627, 0.99], ["Zn", 0.3853, 0.4028, 0.9393], ["Zn", 0.8012, 0.3199, 0.6947], ["O", 0.5336, 0.113, 0.674], ["N", 0.52, 0.5046, 0.4408], ["Al", 0.4098, 0.6852, 0.7038], ["Zn", 0.4435, 0.2366, 0.5476], ["Zn", 0.8932, 0.1515, 0.4655], ["Zn", 0.4485, 0.0404, 0.7852], ["Zn", 0.2703, 0.4257, 0.6981], ["Al", 0.6493, 0.8578, 0.9249], ["Al", 0.6314, 0.1179, 0.4514], ["O", 0.4897, 0.279, 0.9572], ["Zn", 0.09, 0.0476, 0.8952], ["Zn", 0.9229, 0.8928, 0.9302], ["O", 0.3125, 0.8142, 0.8939], ["O", 0.4218, 0.8755, 0.5181], ["O", 0.2492, 0.995, 0.4735], ["O", 0.5705, 0.5048, 0.6123], ["Zn", 0.6002, 0.565, 0.8173], ["O", 0.7108, 0.2037, 0.8135], ["Zn", 0.5415, 0.9458, 0.5599], ["Al", 0.4335, 0.4177, 0.6144], ["O", 0.5541, 0.9949, 0.9058], ["Zn", 0.0634, 0.6521, 0.7248], ["Zn", 0.6038, 0.6878, 0.6133], ["O", 0.4326, 0.9331, 0.827], ["Zn", 0.4908, 0.2893, 0.6878], ["N", 0.7851, 0.5606, 0.499], ["Zn", 0.3035, 0.5871, 0.7724], ["Zn", 0.1031, 0.4077, 0.8157], ["N", 0.0792, 0.2229, 0.5882], ["O", 0.4158, 0.6189, 0.5192], ["O", 0.3177, 0.0033, 0.9708], ["O", 0.6951, 0.0228, 0.569], ["O", 0.3581, 0.287, 0.7284], ["Zn", 0.3173, 0.16, 0.4663], ["Al", 0.3911, 0.7456, 0.5477], ["O", 0.2489, 0.7558, 0.5743], ["O", 0.7133, 0.5225, 0.859], ["Zn", 0.4384, 0.0465, 0.7148], ["N", 0.5891, 0.9948, 0.7513], ["O", 0.6336, 0.3965, 0.6935], ["O", 0.1588, 0.8394, 0.8019], ["N", 0.9174, 0.0104, 0.7775], ["O", 0.1093, 0.2688, 0.7718], ["O", 0.9101, 0.0393, 0.8938], ["Zn", 0.8343, 0.1217, 0.9384], ["Zn", 0.2657, 0.2107, 0.85], ["Zn", 0.3758, 0.5874, 0.4643], ["Zn", 0.1016, 0.1938, 0.5322], ["N", 0.2863, 0.0111, 0.7398], ["Zn", 0.1321, 0.4459, 0.904], ["Zn", 0.579, 0.8163, 0.7586], ["Zn", 0.2976, 0.0197, 0.5307], ["Zn", 0.2687, 0.9073, 0.849], ["O", 0.9525, 0.5022, 0.8968], ["O", 0.3977, 0.5335, 0.7231], ["O", 0.2269, 0.4892, 0.4852], ["Zn", 0.6737, 0.3332, 0.6065], ["Zn", 0.0929, 0.8253, 0.5522], ["O", 0.7372, 0.2164, 0.4271], ["Zn", 0.673, 0.0205, 0.7011], ["O", 0.9415, 0.2532, 0.9584], ["Zn", 0.0405, 0.4156, 0.7454], ["N", 0.0356, 0.5083, 0.4335], ["O", 0.5837, 0.3215, 0.5218], ["Zn", 0.5518, 0.2304, 0.8333], ["O", 0.623, 0.1222, 0.9886], ["Zn", 0.9637, 0.1697, 0.7628], ["O", 0.395, 0.2035, 0.8023], ["Zn", 0.8155, 0.9123, 0.5669], ["Zn", 0.0885, 0.9233, 0.4711], ["O", 0.1123, 0.8357, 0.7191], ["Al", 0.2282, 0.8597, 0.7561], ["O", 0.5737, 0.7068, 0.7119], ["Zn", 0.0613, 0.6893, 0.8064], ["N", 0.7551, 0.6732, 0.6403], ["Zn", 0.5866, 0.5258, 0.7295], ["Zn", 0.7351, 0.0279, 0.7861], ["O", 0.3415, 0.7019, 0.6583], ["O", 0.8779, 0.3732, 0.3967], ["O", 0.2864, 0.2189, 0.5198], ["O", 0.0089, 0.2572, 0.4896], ["O", 0.9225, 0.409, 0.8198], ["N", 0.9214, 0.7853, 0.5643], ["Zn", 0.7535, 0.7764, 0.8495], ["Zn", 0.1588, 0.0696, 0.6024], ["O", 0.752, 0.9592, 0.9582], ["O", 0.5878, 0.9984, 0.4224], ["Zn", 0.3759, 0.4326, 0.8588], ["O", 0.8882, 0.7103, 0.7311], ["Zn", 0.6611, 0.5944, 0.4596], ["Zn", 0.4242, 0.6865, 0.8957], ["O", 0.6183, 0.6287, 0.9934], ["O", 0.0908, 0.9624, 0.9432], ["N", 0.1259, 0.5595, 0.7741], ["Zn", 0.7657, 0.7582, 0.6878], ["O", 0.4668, 0.5195, 0.9003], ["O", 0.8699, 0.8691, 0.3976], ["Zn", 0.8481, 0.3665, 0.9262], ["N", 0.1731, 0.0592, 0.8489], ["Zn", 0.5227, 0.3581, 0.4709], ["Zn", 0.2213, 0.6162, 0.6149], ["Zn", 0.1865, 0.3493, 0.5944], ["Zn", 0.8642, 0.6332, 0.9322], ["O", 0.4331, 0.5009, 0.807], ["O", 0.3639, 0.3652, 0.6561], ["N", 0.2077, 0.3804, 0.858], ["Zn", 0.9024, 0.6905, 0.6105], ["O", 0.4912, 0.1913, 0.4597], ["N", 0.2306, 0.4629, 0.9487], ["N", 0.7573, 0.4977, 0.9501], ["O", 0.3936, 0.879, 0.4014], ["Zn", 0.2103, 0.9607, 0.6875], ["O", 0.0978, 0.482, 0.696], ["Zn", 0.128, 0.6396, 0.4598], ["N", 0.2748, 0.7175, 0.439], ["Zn", 0.6395, 0.5079, 0.9093], ["Al", 0.5526, 0.922, 0.8586], ["O", 0.132, 0.1435, 0.9901], ["N", 0.2987, 0.4732, 0.5876], ["Zn", 0.9246, 0.2811, 0.6022], ["O", 0.1285, 0.0019, 0.5489], ["Zn", 0.3545, 0.8532, 0.4665], ["O", 0.6965, 0.4965, 0.7721], ["Zn", 0.1238, 0.3624, 0.4612], ["Zn", 0.9841, 0.4694, 0.6529], ["Zn", 0.4238, 0.1095, 0.6259], ["O", 0.4203, 0.0689, 0.5703], ["N", 0.8368, 0.3655, 0.6429], ["O", 0.3742, 0.3785, 0.3951], ["Zn", 0.7821, 0.1147, 0.861], ["O", 0.8989, 0.6696, 0.8282], ["O", 0.6991, 0.9622, 0.8399], ["Zn", 0.3348, 0.8421, 0.6228], ["Zn", 0.2929, 0.4923, 0.5343], ["Zn", 0.05, 0.0052, 0.8138], ["Zn", 0.9024, 0.5016, 0.4656], ["O", 0.9363, 0.757, 0.9648], ["Zn", 0.8881, 0.6956, 0.5181], ["Zn", 0.8028, 0.6486, 0.7751], ["O", 0.4911, 0.7886, 0.5872], ["O", 0.5053, 0.2728, 0.6018], ["Zn", 0.414, 0.3603, 0.7743], ["O", 0.7886, 0.3024, 0.5642], ["O", 0.4531, 0.2607, 0.8759], ["O", 0.5241, 0.8045, 0.9561], ["O", 0.9951, 0.0286, 0.4359], ["Zn", 0.2449, 0.1738, 0.7565], ["O", 0.7016, 0.7138, 0.4241], ["O", 0.6587, 0.73, 0.8], ["O", 0.7354, 0.2284, 0.9046], ["O", 0.7914, 0.786, 0.906], ["Zn", 0.3881, 0.9161, 0.9316], ["Al", 0.875, 0.5218, 0.8518], ["Zn", 0.7848, 0.3503, 0.7894], ["O", 0.8831, 0.3129, 0.7413], ["Zn", 0.7089, 0.1684, 0.5362], ["Zn", 0.9335, 0.8966, 0.7341], ["O", 0.0451, 0.7658, 0.4924], ["O", 0.0473, 0.5975, 0.6223], ["O", 0.2117, 0.24, 0.4288], ["O", 0.3481, 0.7548, 0.7468], ["Zn", 0.7267, 0.429, 0.5297], ["N", 0.2726, 0.0021, 0.6385], ["Zn", 0.7115, 0.5082, 0.6538], ["O", 0.5771, 0.7774, 0.8808], ["O", 0.8128, 0.9292, 0.6928], ["O", 0.7398, 0.0908, 0.4883], ["Zn", 0.5602, 0.1807, 0.9145]]}, "structure_after_r2scan": {"lattice_angstrom": [[10.88, 0.0, 0.0], [0.0, 10.88, 0.0], [0.0, 0.0, 34.9]], "sites_fractional": [["Si", 0.9698, 0.9786, 0.3918], ["Si", 0.2664, 0.2725, 0.3873], ["Si", 0.9802, 0.4765, 0.3883], ["Si", 0.285, 0.7679, 0.3927], ["Si", 0.4979, 0.973, 0.3864], ["Si", 0.7707, 0.2687, 0.3853], ["Si", 0.4819, 0.4767, 0.3926], ["Si", 0.7658, 0.7656, 0.3879], ["Si", 0.1247, 0.3756, 0.3491], ["Si", 0.3794, 0.123, 0.3531], ["Si", 0.1284, 0.8744, 0.3564], ["Si", 0.3817, 0.6245, 0.3525], ["Si", 0.623, 0.377, 0.3511], ["Si", 0.8771, 0.1219, 0.3499], ["Si", 0.6291, 0.8676, 0.3466], ["Si", 0.8773, 0.6241, 0.3509], ["Si", 0.001, 0.2484, 0.311], ["Si", 0.2493, 0.9997, 0.3138], ["Si", 0.0045, 0.7516, 0.3133], ["Si", 0.2518, 0.5035, 0.3121], ["Si", 0.4997, 0.2489, 0.3122], ["Si", 0.7502, 0.0008, 0.3105], ["Si", 0.4994, 0.7459, 0.3104], ["Si", 0.7497, 0.5016, 0.3119], ["Si", 0.125, 0.125, 0.2728], ["Si", 0.375, 0.375, 0.2728], ["Si", 0.125, 0.625, 0.2728], ["Si", 0.375, 0.875, 0.2728], ["Si", 0.625, 0.125, 0.2728], ["Si", 0.875, 0.375, 0.2728], ["Si", 0.625, 0.625, 0.2728], ["Si", 0.875, 0.875, 0.2728], ["Si", 0.0, 0.0, 0.2338], ["Si", 0.25, 0.25, 0.2338], ["Si", 0.0, 0.5, 0.2338], ["Si", 0.25, 0.75, 0.2338], ["Si", 0.5, 0.0, 0.2338], ["Si", 0.75, 0.25, 0.2338], ["Si", 0.5, 0.5, 0.2338], ["Si", 0.75, 0.75, 0.2338], ["Si", 0.125, 0.375, 0.1948], ["Si", 0.375, 0.125, 0.1948], ["Si", 0.125, 0.875, 0.1948], ["Si", 0.375, 0.625, 0.1948], ["Si", 0.625, 0.375, 0.1948], ["Si", 0.875, 0.125, 0.1948], ["Si", 0.625, 0.875, 0.1948], ["Si", 0.875, 0.625, 0.1948], ["Si", 0.0, 0.25, 0.1559], ["Si", 0.25, 0.0, 0.1559], ["Si", 0.0, 0.75, 0.1559], ["Si", 0.25, 0.5, 0.1559], ["Si", 0.5, 0.25, 0.1559], ["Si", 0.75, 0.0, 0.1559], ["Si", 0.5, 0.75, 0.1559], ["Si", 0.75, 0.5, 0.1559], ["Si", 0.125, 0.125, 0.1169], ["Si", 0.375, 0.375, 0.1169], ["Si", 0.125, 0.625, 0.1169], ["Si", 0.375, 0.875, 0.1169], ["Si", 0.625, 0.125, 0.1169], ["Si", 0.875, 0.375, 0.1169], ["Si", 0.625, 0.625, 0.1169], ["Si", 0.875, 0.875, 0.1169], ["Si", 0.9941, 0.0018, 0.0788], ["Si", 0.2467, 0.2494, 0.0758], ["Si", 0.9941, 0.5022, 0.0786], ["Si", 0.2485, 0.7527, 0.076], ["Si", 0.4941, 0.0042, 0.0795], ["Si", 0.7477, 0.2547, 0.0778], ["Si", 0.492, 0.5077, 0.0766], ["Si", 0.7504, 0.7502, 0.0787], ["Si", 0.1192, 0.3827, 0.0397], ["Si", 0.381, 0.1266, 0.0367], ["Si", 0.1118, 0.8767, 0.0391], ["Si", 0.3641, 0.6268, 0.0334], ["Si", 0.6242, 0.3856, 0.0396], ["Si", 0.8697, 0.1244, 0.0392], ["Si", 0.6191, 0.8774, 0.0435], ["Si", 0.8644, 0.6193, 0.0385], ["Si", 0.0101, 0.2407, 0.0034], ["Si", 0.1827, 0.0111, 0.992], ["Si", 0.0084, 0.7267, 0.0032], ["Si", 0.2114, 0.5164, 0.9949], ["Si", 0.5254, 0.2405, 0.0034], ["Si", 0.7158, 0.018, 0.0042], ["Si", 0.5154, 0.7481, 0.0018], ["Si", 0.7133, 0.5284, 0.9971], ["O", 0.1155, 0.6311, 0.9912], ["Zn", 0.3867, 0.4116, 0.9377], ["Zn", 0.7935, 0.3224, 0.697], ["O", 0.5246, 0.1209, 0.6759], ["N", 0.5154, 0.5056, 0.4406], ["Al", 0.4354, 0.7116, 0.7089], ["Zn", 0.4365, 0.2366, 0.5472], ["Zn", 0.8862, 0.1521, 0.4642], ["Zn", 0.4701, 0.0868, 0.79], ["Zn", 0.2742, 0.453, 0.7], ["Al", 0.6326, 0.8708, 0.9281], ["Al", 0.6256, 0.1179, 0.4524], ["O", 0.4849, 0.2858, 0.9606], ["Zn", 0.1135, 0.0414, 0.9015], ["Zn", 0.9062, 0.8898, 0.929], ["O", 0.3068, 0.8458, 0.8942], ["O", 0.4175, 0.8722, 0.5166], ["O", 0.2454, 0.9979, 0.4742], ["O", 0.5571, 0.5056, 0.6156], ["Zn", 0.5998, 0.5801, 0.8199], ["O", 0.7287, 0.2191, 0.8184], ["Zn", 0.5362, 0.9436, 0.558], ["Al", 0.4187, 0.4206, 0.6158], ["O", 0.5409, 0.018, 0.9105], ["Zn", 0.0606, 0.6652, 0.7257], ["Zn", 0.5645, 0.6962, 0.6264], ["O", 0.4403, 0.9605, 0.8271], ["Zn", 0.4841, 0.2972, 0.6904], ["N", 0.7757, 0.5644, 0.5003], ["Zn", 0.308, 0.611, 0.7732], ["Zn", 0.1091, 0.4407, 0.8165], ["N", 0.0618, 0.2181, 0.5879], ["O", 0.4113, 0.6126, 0.519], ["O", 0.3321, 0.0344, 0.9994], ["O", 0.6854, 0.0279, 0.5688], ["O", 0.3567, 0.3119, 0.7334], ["Zn", 0.3094, 0.1648, 0.4671], ["Al", 0.3869, 0.7424, 0.5462], ["O", 0.2398, 0.7539, 0.5715], ["O", 0.7142, 0.5373, 0.8616], ["Zn", 0.4401, 0.0468, 0.7185], ["N", 0.5912, 0.018, 0.7545], ["O", 0.6291, 0.4025, 0.6969], ["O", 0.1623, 0.8565, 0.8023], ["N", 0.9177, 0.0224, 0.7795], ["O", 0.1125, 0.2825, 0.7747], ["O", 0.9323, 0.0379, 0.9027], ["Zn", 0.8479, 0.1281, 0.944], ["Zn", 0.229, 0.232, 0.8473], ["Zn", 0.3688, 0.5875, 0.4632], ["Zn", 0.0896, 0.1906, 0.5314], ["N", 0.2763, 0.0285, 0.7371], ["Zn", 0.1277, 0.458, 0.9068], ["Zn", 0.5817, 0.8419, 0.7663], ["Zn", 0.2925, 0.0177, 0.5304], ["Zn", 0.2753, 0.9281, 0.8456], ["O", 0.9499, 0.5144, 0.8997], ["O", 0.4027, 0.5587, 0.7244], ["O", 0.2214, 0.4866, 0.484], ["Zn", 0.6558, 0.3412, 0.6067], ["Zn", 0.0824, 0.8277, 0.5496], ["O", 0.7301, 0.2151, 0.4271], ["Zn", 0.6748, 0.0445, 0.7021], ["O", 0.9473, 0.2676, 0.9614], ["Zn", 0.0445, 0.4282, 0.7461], ["N", 0.0265, 0.5101, 0.434], ["O", 0.5762, 0.3254, 0.5227], ["Zn", 0.5759, 0.2721, 0.8389], ["O", 0.6271, 0.1336, 0.9909], ["Zn", 0.9651, 0.1826, 0.7643], ["O", 0.4158, 0.235, 0.8137], ["Zn", 0.8067, 0.919, 0.5649], ["Zn", 0.0862, 0.9229, 0.4702], ["O", 0.1126, 0.8431, 0.7198], ["Al", 0.2271, 0.877, 0.7557], ["O", 0.5941, 0.7207, 0.7226], ["Zn", 0.0597, 0.7078, 0.8072], ["N", 0.7351, 0.6839, 0.6444], ["Zn", 0.5924, 0.5328, 0.7325], ["Zn", 0.7392, 0.0487, 0.7892], ["O", 0.4157, 0.7437, 0.6607], ["O", 0.8725, 0.3726, 0.3975], ["O", 0.2763, 0.2252, 0.5208], ["O", 0.9995, 0.2582, 0.4893], ["O", 0.9292, 0.4285, 0.8225], ["N", 0.9114, 0.7901, 0.5644], ["Zn", 0.7471, 0.7889, 0.8533], ["Zn", 0.1484, 0.0686, 0.6016], ["O", 0.7446, 0.9632, 0.9602], ["O", 0.5787, 0.9976, 0.4242], ["Zn", 0.3753, 0.4579, 0.8615], ["O", 0.8882, 0.7224, 0.7348], ["Zn", 0.6529, 0.5966, 0.4599], ["Zn", 0.4131, 0.7143, 0.8978], ["O", 0.6163, 0.643, 0.9915], ["O", 0.1702, 0.9664, 0.948], ["N", 0.1304, 0.5773, 0.7758], ["Zn", 0.7587, 0.7684, 0.6917], ["O", 0.4524, 0.5521, 0.9045], ["O", 0.8691, 0.8701, 0.3982], ["Zn", 0.8521, 0.3766, 0.9283], ["N", 0.1673, 0.0717, 0.8513], ["Zn", 0.518, 0.3592, 0.4707], ["Zn", 0.178, 0.6068, 0.598], ["Zn", 0.1753, 0.3397, 0.5926], ["Zn", 0.8463, 0.6363, 0.9336], ["O", 0.4304, 0.5263, 0.81], ["O", 0.3562, 0.3743, 0.6592], ["N", 0.2089, 0.3999, 0.86], ["Zn", 0.8723, 0.7014, 0.6107], ["O", 0.4856, 0.1905, 0.4627], ["N", 0.2279, 0.4556, 0.9514], ["N", 0.7434, 0.4966, 0.9501], ["O", 0.3883, 0.8792, 0.4019], ["Zn", 0.2085, 0.9751, 0.6861], ["O", 0.0975, 0.5016, 0.6971], ["Zn", 0.1223, 0.6395, 0.4592], ["N", 0.2678, 0.72, 0.4392], ["Zn", 0.622, 0.4882, 0.9073], ["Al", 0.5497, 0.9495, 0.8623], ["O", 0.1238, 0.1466, 0.9946], ["N", 0.2846, 0.4673, 0.5864], ["Zn", 0.9136, 0.2881, 0.6044], ["O", 0.1223, 0.0028, 0.5479], ["Zn", 0.3523, 0.858, 0.4647], ["O", 0.6985, 0.5089, 0.7763], ["Zn", 0.1138, 0.3631, 0.4599], ["Zn", 0.9785, 0.4795, 0.6549], ["Zn", 0.4169, 0.1128, 0.6253], ["O", 0.4156, 0.0687, 0.5688], ["N", 0.8311, 0.3738, 0.6455], ["O", 0.3705, 0.3764, 0.3969], ["Zn", 0.7984, 0.1225, 0.8648], ["O", 0.9014, 0.6876, 0.8323], ["O", 0.7026, 0.9804, 0.846], ["Zn", 0.3382, 0.8462, 0.6209], ["Zn", 0.2938, 0.4795, 0.532], ["Zn", 0.0463, 0.0162, 0.8161], ["Zn", 0.8921, 0.5086, 0.4658], ["O", 0.9469, 0.7614, 0.9619], ["Zn", 0.8777, 0.6999, 0.5181], ["Zn", 0.8007, 0.6637, 0.7781], ["O", 0.4821, 0.7904, 0.5856], ["O", 0.4874, 0.2749, 0.6027], ["Zn", 0.4113, 0.3778, 0.78], ["O", 0.7753, 0.3074, 0.5669], ["O", 0.5139, 0.3338, 0.8853], ["O", 0.5034, 0.8241, 0.9598], ["O", 0.9929, 0.03, 0.4358], ["Zn", 0.2363, 0.191, 0.7505], ["O", 0.7088, 0.7165, 0.4267], ["O", 0.661, 0.746, 0.8052], ["O", 0.753, 0.228, 0.9086], ["O", 0.7722, 0.7881, 0.9101], ["Zn", 0.3679, 0.9398, 0.9368], ["Al", 0.8755, 0.5382, 0.8543], ["Zn", 0.7954, 0.3653, 0.7911], ["O", 0.8881, 0.3271, 0.7425], ["Zn", 0.7016, 0.1747, 0.5363], ["Zn", 0.9323, 0.908, 0.7356], ["O", 0.0397, 0.7674, 0.493], ["O", 0.0235, 0.6068, 0.6206], ["O", 0.2048, 0.2393, 0.4286], ["O", 0.3569, 0.7807, 0.7491], ["Zn", 0.7194, 0.4329, 0.5309], ["N", 0.2669, 0.0027, 0.6362], ["Zn", 0.7069, 0.5129, 0.6539], ["O", 0.5651, 0.8043, 0.8836], ["O", 0.8079, 0.9406, 0.6962], ["O", 0.7348, 0.0932, 0.4892], ["Zn", 0.5748, 0.1979, 0.9191]]}, "definitions": "The barrier for holes is the channel's valence edge less the insulator's, and that for electrons is the insulator's conduction edge less the channel's. By our own rule, the glass's valence edge passes over one filled level for every 20 anions, which in oxides usually puts it 0.2 to 0.7 eV under the highest, and with nitrogen can put it further. Its conduction edge passes over up to as many empty levels that are spread over fewer than ten atoms.", "notes_on_the_results": {"why_null": "Most of this design's stacks have no gap, so charge can cross their interfaces and pin the line-up. The mean barriers are left null, as are those of each stack with no gap."}, "run_times": ["r²SCAN and HSE06 on the channel's crystal in our DFT code (8 atoms): 26 s on 16 vCPUs (Intel Xeon).", "melt, quench and vibrations of the glass with PET-MAD, 6 runs (137 atoms): 1,464 to 2,942 s each on 4 vCPUs (AMD EPYC, Intel Xeon).", "r²SCAN relaxation of the glass in our DFT code, 6 runs (137 atoms): 277 to 1,744 s each on 16 vCPUs (Intel Xeon).", "levels of the glass in our DFT code, once with HSE06 and twice with dielectric-dependent PBE0, 6 runs (137 atoms): 796 to 1,626 s each on 16 vCPUs (Intel Xeon).", "melt and quench of the insulator on the channel with PET-MAD, 10 runs (259 atoms): 1,018 to 1,546 s each on 16 vCPUs (AMD EPYC, Intel Xeon).", "r²SCAN relaxation of the stack in our DFT code, 10 runs (259 atoms): 207 to 738 s each on 16 vCPUs (AMD EPYC, Intel Xeon)."]}